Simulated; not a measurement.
{"formula": "ZnS", "space_group": "P3m1", "property": "point defect", "of": {"defect": "Pm on Zn's site", "site": ["Zn", "1b", "1/3", "2/3", 0.3755]}, "method": {"name": "r²SCAN supercell at one k-point, searched from several starting structures in PBEsol, corrected for its size, and set against HSE06's band edges, with the 4f electrons of Pm held in the core, as many as Pm³⁺ has", "program": "VASP 6.6.1, with our DFT code for the band edges and the permittivity, and pydefect 0.10.1 for the correction", "known_error": "This sort of defect wasn't checked systematically, but donors' levels deeper than 0.1 eV were 0.4 eV from measured ones on average, and anion vacancies' 0.6 eV; any level at which the 4f shell of Pm gains or loses an electron is missing, and so is any charge that needs one; formation energies were 0.5 eV off for Schottky and Frenkel pairs, nearly all in halides, and a like calculation of neutral oxygen vacancies was 0.8 eV off."}, "notes": ["The remaining notes are on the crystal's structure and ground state.", "The gap in r²SCAN is typically 20 to 30% too narrow, by our tests."], "caution": "Some of these results are doubtful; see the notes after them.", "structure": {"cell": {"a": 3.81, "c": 24.91}, "sites": [["Zn", "1a", 0, 0, 0], ["Zn", "1a", 0, 0, 0.2504], ["Zn", "1a", 0, 0, 0.6253], ["Zn", "1b", "1/3", "2/3", 0.1251], ["Zn", "1b", "1/3", "2/3", 0.3755], ["Zn", "1b", "1/3", "2/3", 0.7502], ["Zn", "1c", "2/3", "1/3", 0.5004], ["Zn", "1c", "2/3", "1/3", 0.8751], ["S", "1a", 0, 0, 0.0937], ["S", "1a", 0, 0, 0.3442], ["S", "1a", 0, 0, 0.719], ["S", "1b", "1/3", "2/3", 0.2189], ["S", "1b", "1/3", "2/3", 0.4691], ["S", "1b", "1/3", "2/3", 0.8439], ["S", "1c", "2/3", "1/3", 0.594], ["S", "1c", "2/3", "1/3", 0.9688]], "relaxed_in": "r²SCAN", "starting_structure": "a calculated one from the Materials Project"}, "values": {"host_band_gap_eV": 3.38, "stable_charges": [1, 0], "further_charges_may_be_stable": true, "transition_levels": [{"charges": "+1/0", "above_valence_band_eV": 3.28, "below_conduction_band_eV": 0.11, "kind": "electron localised at the defect"}], "formation_energy_with_fermi_level_at_valence_band_top_eV": {"+1": -0.4, "0": 2.87, "-1": 6.43}, "formation_energy_with_fermi_level_in_mid_gap_eV": 1.29, "growth_for_these_energies": {"favours_the_defect": "most", "chemical_potentials_from_elements_at_0_K_eV": {"Pm": -3.05, "Zn": 0.0}, "in_equilibrium_with": ["solid Pm₂S₃ (structure by analogy)", "solid PmZn₁₁ (structure by analogy)"]}, "unpaired_electrons_outside_4f_shells": {"+1": 0, "0": 1}}, "ground_state": {"method": "r²SCAN", "program": "our DFT code", "energy_above_hull_meV_per_atom": 0, "magnetic_order": "none"}, "notes_on_the_results": {"notes": ["Charges from +1 to −1 were calculated, in a supercell of 112 atoms whose images lie 10.1 Å apart. There, at one mean-value k-point, away from Γ, VASP relaxed 14 defect structures with PBEsol, and then, with r²SCAN, the best at each charge that the defect held. A relaxation stops, often at its first step in the second functional, once it is predicted to gain under 4 meV more in the first or 8 meV in the second, and that gain is counted. One that runs out of steps may have up to 50 meV left. The size correction (after Kumagai and Oba) uses a static permittivity of 8.5 to 8.6 by axis. Of three sites it is on the one that is lowest at a charge of +1, by 0.08 and 0.12 eV in PBEsol. Its other charges were started only there, and on another site its levels may differ. Of the eight sites that Zn has, only three were calculated.", "Aligned by the mean electrostatic potential, HSE06's valence-band top lies 0.46 eV below r²SCAN's, and its conduction-band bottom 0.20 eV above r²SCAN's, whose gap is 2.72 eV with the supercell's settings. Unless it is said below, a deep level stays put while those edges move, so its depth changes by that edge's shift.", "At the level (+1/0) the electron is localised on a single Pm (one with 5 S neighbours). Its energy is taken from the orbital that it fills, in the distorted cell with that orbital empty, since r²SCAN would spread it out, and moves with the conduction-band bottom from r²SCAN to HSE06. It isn't known whether the defect can turn negative, since no starting structure put a second electron into the first one's distortion.", "At a charge of +1, it has 4 S at 2.64 to 2.70 Å, where Zn had 4 S at 2.33 Å. At a charge of 0 the defect has the localised electron. 76% of its orbital is on one Pm. The Pm's 5 bonds to S, of 2.64 to 3.64 Å, change by between −0.19 and +0.08 Å. The Pm moves 0.19 Å relative to those neighbours.", "At a charge of −1 it or the atoms near it can rearrange, but the best such structure that was found misses being stable by 0.17 eV where it comes nearest: it has 4 S at 2.65 to 2.76 Å and 2 Zn at 3.02 to 3.06 Å, where Zn had 4 S at 2.33 Å, and 2 Zn atoms have moved 0.8 Å towards the defect's site.", "The 4f electrons of Pm are held in the core, so any band edge, level or trapping that they would bring is left out. At a charge of −1 the extra electrons spread widely from each of the search's usual starting structures that settled in PBEsol, whose conduction band lies too low. So four distorted starting structures were relaxed again at a k-point where that band lies 0.62 eV higher. The lowest structure that kept those electrons localised was relaxed in r²SCAN at the usual k-point, and kept them there too.", "These further numbers aren't settled. The distortion that traps the electron costs 0.30 eV, so that its light would peak at 2.98 eV.", "With the Fermi level less than 0.40 eV above the valence-band top its energy is below zero, so it would form until it had pushed the Fermi level back. The supercell's shape and volume were held, and the strain around this Pm reaches its images, so the formation energies may be too high or too low.", "Only the nearest neighbours are listed, so longer bonds may be left out. HSE06 often makes so wide a gap too narrow, by a few tenths of an eV or, in the widest, by over 2 eV, so levels may lie further from one edge or both than is given, and one just inside the true gap may be missed. The edges' error also passes into the formation energies of charged states, and of those with a shallow or localised carrier.", "Another form of this crystal is 1 meV per atom lower, so this one may be unstable to a distortion that this supercell can't hold."]}, "run_times": {"this_property": ["Our DFT code, r²SCAN single point (16 atoms, 36 k-points): 10 s on 4 vCPUs (AMD EPYC).", "Our DFT code, HSE06 single point (16 atoms, 36 k-points): 42 s on 16 vCPUs (AMD EPYC).", "Our DFT code, r²SCAN single point with band energies (16 atoms, 144 k-points, bands at 4 k-points): 22 s on 4 vCPUs (AMD EPYC).", "Our DFT code, r²SCAN DFPT Γ-point phonons, permittivity and Born charges with their ground state (16 atoms, 98 k-points, further k-points of its own for the field's response): 89 s on 16 vCPUs (AMD EPYC).", "pydefect, finite-size charge corrections, 20 runs: 2 to 8 s each on 4 vCPUs (AMD EPYC), summing to 66 s.", "Its runs, timed or not, include those on the perfect crystal, and any on an element, but not those behind its hull of competing phases."]}}